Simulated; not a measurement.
{"formula": "BaAg2HfS4", "space_group": "I222", "property": "Raman spectrum", "method": {"name": "harmonic modes at Γ, from force constants by displacements in r²SCAN+rVV10, and Born charges and Raman tensors by perturbation theory in r²SCAN, with Placzek's formula for a powder's areas at 532 nm and 300 K, off resonance", "program": "The DFT code, with our own scripts for the modes, their symmetries and their areas", "known_error": "In our tests on 40 insulators, half of 110 measured Raman lines were met within 1.4%, and nine in ten within 7%; the line of largest area was the one that is measured strongest in 8 of 10 crystals (whose spectra we took from memory), and no efficiency was set against a measured one."}, "notes": ["Strongest means of largest area. Widths aren't calculated, and a narrow line may stand taller.", "Only a few kinds of bond are examined in naming a mode's motion, so it may also stretch others.", "Stability away from Γ wasn't calculated.", "The values leave out spin–orbit coupling.", "The remaining notes are on the crystal's structure and ground state.", "r²SCAN+rVV10 puts Cu's and Ag's filled d levels too high, so such a compound's gap is typically 0.6 to 1.1 eV too narrow, and can close."], "caution": "Some of these results are doubtful; see the notes after them.", "structure": {"cell": {"a": 6.613, "b": 7.233, "c": 8.242}, "sites": [["Ag", "4i", 0, 0, 0.3249], ["Ba", "2b", 0.5, 0, 0], ["Hf", "2d", 0, 0.5, 0], ["S", "8k", 0.1981, 0.3025, 0.8292]], "relaxed_in": "r²SCAN+rVV10", "starting_structure": "a calculated one from the Alexandria database"}, "values": {"lines_allowed_by_symmetry": 21, "strongest_line_cm-1": 366, "strongest_line_percent_of_area": 30, "strongest_line_efficiency_1e-9_per_cm_per_sr": 1700, "total_efficiency_1e-9_per_cm_per_sr": 5800, "lines": [{"frequency_cm-1": 45, "symmetry": "B3", "area_percent_of_strongest": null, "kinetic_energy_and_motion": "Ag 62%, Ba 30%"}, {"frequency_cm-1": 46, "symmetry": "B1", "area_percent_of_strongest": null, "kinetic_energy_and_motion": "Ag 67%"}, {"frequency_cm-1": 55, "symmetry": "B2", "area_percent_of_strongest": 17, "kinetic_energy_and_motion": "Ag 78%"}, {"frequency_cm-1": 57, "symmetry": "B3", "area_percent_of_strongest": 26, "kinetic_energy_and_motion": "Ag 39%, Ba 34%"}, {"frequency_cm-1": 70, "symmetry": "B2", "area_percent_of_strongest": 5, "kinetic_energy_and_motion": "Ba 64%"}, {"frequency_cm-1": 86, "symmetry": "A", "area_percent_of_strongest": 13, "kinetic_energy_and_motion": "Ag 100%"}, {"frequency_cm-1": 87, "symmetry": "B2", "area_percent_of_strongest": 4, "kinetic_energy_and_motion": "Ag 55%, Hf 28%, S 16%"}, {"frequency_cm-1": 99, "symmetry": "B3", "area_percent_of_strongest": 53, "kinetic_energy_and_motion": "Hf 42%, Ag 41%"}, {"frequency_cm-1": 104, "symmetry": "B1", "area_percent_of_strongest": 2, "kinetic_energy_and_motion": "Ba 62%, Hf 30%"}, {"frequency_cm-1": 139, "symmetry": "B3", "area_percent_of_strongest": "<1", "kinetic_energy_and_motion": "S 87%"}, {"frequency_cm-1": 148, "symmetry": "B2", "area_percent_of_strongest": 2, "kinetic_energy_and_motion": "S 88%"}, {"frequency_cm-1": 155, "symmetry": "A", "area_percent_of_strongest": 11, "kinetic_energy_and_motion": "S 100%"}, {"frequency_cm-1": 171, "symmetry": "B1", "area_percent_of_strongest": "<1", "kinetic_energy_and_motion": "S 81%"}, {"frequency_cm-1": 221, "symmetry": "A", "area_percent_of_strongest": 63, "kinetic_energy_and_motion": "S 100%; stretches Ag–S"}, {"frequency_cm-1": 255, "symmetry": "B1", "area_percent_of_strongest": 11, "kinetic_energy_and_motion": "S 100%; stretches Ag–S"}, {"frequency_cm-1": 272, "symmetry": "B3", "area_percent_of_strongest": 8, "kinetic_energy_and_motion": "S 74%, Ag 24%; stretches Ag–S"}, {"frequency_cm-1": 275, "symmetry": "B2", "area_percent_of_strongest": 7, "kinetic_energy_and_motion": "S 73%, Ag 22%; stretches Ag–S"}, {"frequency_cm-1": 340, "symmetry": "B1", "area_percent_of_strongest": 3, "kinetic_energy_and_motion": "S 83%, Hf 17%; stretches Hf–S"}, {"frequency_cm-1": 346, "symmetry": "B2", "area_percent_of_strongest": 3, "kinetic_energy_and_motion": "S 82%, Hf 17%; stretches Hf–S"}, {"frequency_cm-1": 349, "symmetry": "B3", "area_percent_of_strongest": 3, "kinetic_energy_and_motion": "S 86%; stretches Hf–S"}, {"frequency_cm-1": 366, "symmetry": "A", "area_percent_of_strongest": 100, "kinetic_energy_and_motion": "S 100%; stretches Hf–S"}], "optical_modes_by_where_symmetry_allows_them": {"Raman": "4A", "Raman and infrared": "5B1 + 6B2 + 6B3"}, "mean_electronic_permittivity": 6.13}, "ground_state": {"method": "r²SCAN+rVV10", "program": "dft", "energy_above_hull_meV_per_atom": 72, "magnetic_order": "none"}, "notes_on_the_results": {"notes": ["Its lines under 50 cm⁻¹ aren't counted among the strongest, in the shares or in the efficiencies. They lie close to the laser's own line, and their areas go nearly as the inverse square of an unsure frequency. As calculated, and in percent of the strongest line above 50 cm⁻¹, those areas are 15 at 45 and 19 at 46 cm⁻¹.", "In the vibration at 366 cm⁻¹, with the largest move of an atom taken as 0.1 Å, the first-order changes of length include +0.10 Å for Hf–S (2.40 Å long), −0.05 to −0.01 Å for Ag–S (2.46 to 2.85 Å long, and changing most at 2.85) and −0.05 to 0.00 Å for Ba–S (3.28 to 3.33 Å long, and changing most at 3.28).", "With a least direct gap of only 1.64 eV in r²SCAN+rVV10, the Raman strengths are rough, and in our test a gap of 1.2 eV gave ZnO the wrong strongest line. They grow fast as a gap narrows, so any error in the gap shows in them, and a laser of 2.33 eV that is near the real gap, or above it, gives other strengths, by resonance.", "Polar modes are given at their transverse frequencies, with only the Raman area that is scattered within about 15 cm⁻¹ of those. Their longitudinal and oblique waves scatter at other frequencies, up to 377 cm⁻¹, and are left out of the lines, the total and the shares."]}, "run_times": {"this_property": ["r²SCAN+rVV10 finite-difference Γ-point phonons with their ground state (8 atoms, 96 k-points): 65 s on 16 vCPUs (Intel Xeon).", "r²SCAN DFPT permittivity and Born charges with their ground state (8 atoms, 96 k-points, further k-points of its own for the field's response): 30 s on 16 vCPUs (Intel Xeon).", "r²SCAN DFPT Raman tensors and χ⁽²⁾ with their ground state (8 atoms, 4×4×4 k-mesh, 6×6×6 k-mesh for the density and further k-points of its own for the field's response): 2.8 min on 16 vCPUs (Intel Xeon).", "Together these used 71 vCPU-minutes."]}}